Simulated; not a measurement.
{"formula": "Rb2(AsF6)F2", "space_group": "C2/m", "property": "orbital make-up of the electronic states", "method": {"name": "r²SCAN, with Löwdin's projections of the states", "program": "our DFT code", "known_error": "In our tests on 61 crystals, our DFT code and VASP agreed within 0.05 eV on a centre and 1 point on a share nine times in ten, but another choice of orbitals often changes a share by 10 to 60% of itself, and typically moves a centre by 0.1 eV, or by 0.3 for an early metal's d and 0.7 for a metal's p."}, "notes": ["Our DFT code projects the states on free atoms' orbitals, made orthogonal by Löwdin's method, and our own script averages over energy, so counts and shares are approximate.", "A shell's centre is the mean energy of the middle 80% of its filled states, over all its element's atoms, and its marks are the means around their 10% and 90% points. Its count includes its share of the bonds, so a formally empty shell has one too.", "What a shell has below the lowest energy that is counted, as in the 2s bands of N, O and F, is left out, so its count can be short.", "Energies are from the valence-band top, and states are counted down to −12 eV, or −17 for Rb 4p and As 4s. A shell may have gaps between its marks, so its centre is a mean and needn't be a level. Weight in a distant band can pull a mark far out, and the centre too.", "The shares of the highest filled and the lowest empty state are means over any states that are degenerate with them. Those within 0.3 eV can differ, since a flatter band nearby can outweigh that state.", "The rest of the states lies in shells that aren't named, such as most elements' outer s, or in no orbital, as between the atoms. Most metals' empty p shells aren't projected on, so their neighbours' counts and shares take in part of that weight.", "These states are calculated without spin–orbit coupling, which would split Rb 4p.", "The remaining notes are on the crystal's structure and ground state.", "Where the moments lie on non-metals, the gap in r²SCAN can be far narrower than a hybrid functional's.", "r²SCAN can choose the wrong magnetic order, or give one to a crystal that really has none."], "caution": "The crystal's structure or ground state is in some doubt; see the notes after the results.", "values": {"filled_shells": {"Rb 4p": {"electrons_per_atom": 6.0, "centre_eV": -7.18, "lower_mark_eV": -7.4, "upper_mark_eV": -6.6}, "As 4s": {"electrons_per_atom": 0.6, "centre_eV": -9.83, "lower_mark_eV": -9.9, "upper_mark_eV": -9.8}, "As 4p": {"electrons_per_atom": 0.9, "centre_eV": -5.91, "lower_mark_eV": -6.2, "upper_mark_eV": -5.6}, "F 2p": {"electrons_per_atom": 5.5, "centre_eV": -2.62, "lower_mark_eV": -5.5, "upper_mark_eV": -0.7}}, "shares_within_0.3_eV_of_the_valence_band_top_percent": {"F 2p": 99, "the rest": 1}, "shares_within_0.3_eV_of_the_conduction_band_bottom_percent": {"F 2p": 97, "the rest": 3}, "shares_of_the_highest_filled_state_percent": {"F 2p": 100}, "shares_of_the_lowest_empty_state_percent": {"F 2p": 96, "the rest": 4}, "other_spins_edge_below_the_valence_band_top_eV": 0.48, "other_spins_edge_above_the_conduction_band_bottom_eV": 2.89, "top_and_bottom_have_opposite_spins": false}, "structure": {"cell": {"a": 11.255, "b": 8.091, "c": 5.067, "beta": 113.43}, "sites": [["Rb", "4i", 0.3248, 0, 0.7049], ["As", "2a", 0, 0, 0], ["F", "4i", 0.0937, 0, 0.8002], ["F", "4i", 0.4315, 0, 0.3036], ["F", "8j", 0.1001, 0.1521, 0.2235]], "relaxed_in": "r²SCAN", "starting_structure": "a calculated one from the Alexandria database"}, "ground_state": {"method": "r²SCAN", "program": "our DFT code", "energy_above_hull_meV_per_atom": 44, "magnetic_order": "ferromagnetic", "kind_of_order_is_decided_in_this_method": false}, "notes_on_the_results": {"notes": ["The highest energy at which Rb 4p holds most of the states is −6.91 eV, and the next band begins 0.80 eV above that.", "The remaining notes are on the crystal's structure and ground state.", "The magnetic order is undecided, since the lowest states are too close to rank with confidence."]}, "run_times": {"this_property": ["Our DFT code, r²SCAN single point with density of states (11 atoms, 96 k-points, 972-point k-mesh for the density of states, spin-polarised): 40 s on 16 vCPUs (Intel Xeon)."]}}